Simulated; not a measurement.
{"formula": "ScRu2Si2", "space_group": "I4/mmm", "property": "orbital make-up of the electronic states", "method": {"name": "r²SCAN, with Löwdin's projections of the states", "program": "our DFT code", "known_error": "In our tests on 61 crystals, our DFT code and VASP agreed within 0.05 eV on a centre and 1 point on a share nine times in ten, but another choice of orbitals often changes a share by 10 to 60% of itself, and typically moves a centre by 0.1 eV, or by 0.3 for an early metal's d and 0.7 for a metal's p."}, "notes": ["Our DFT code projects the states on free atoms' orbitals, made orthogonal by Löwdin's method, and our own script averages over energy, so counts and shares are approximate.", "A shell's centre is the mean energy of the middle 80% of its filled states, over all its element's atoms, and its marks are the means around their 10% and 90% points. Its count includes its share of the bonds, so a formally empty shell has one too.", "Energies are from the Fermi level, and states are counted down to −12 eV, or −17 for Sc 3d and Si 3p. A shell may have gaps between its marks, so its centre is a mean and needn't be a level. Weight in a distant band can pull a mark far out, and the centre too.", "Densities of states are of both spins, and are converged to about 5%, except beside narrow peaks and in dips. Those at the Fermi level are averaged over about 0.1 eV, so beside a steep edge they take in its tail.", "The rest of the states lies in shells that aren't named, such as most elements' outer s, or in no orbital, as between the atoms. Most metals' empty p shells aren't projected on, so their neighbours' counts and shares take in part of that weight.", "The d shell of Sc is wide enough to take in part of the neighbours' states, so its weight in the filled states and at the Fermi level can be too high."], "values": {"filled_shells": {"Sc 3d": {"electrons_per_atom": 1.6, "centre_eV": -2.1, "lower_mark_eV": -5.9, "upper_mark_eV": -0.2}, "Ru 4d": {"electrons_per_atom": 7.6, "centre_eV": -2.54, "lower_mark_eV": -5.2, "upper_mark_eV": -0.8}, "Si 3p": {"electrons_per_atom": 2.8, "centre_eV": -3.71, "lower_mark_eV": -6.4, "upper_mark_eV": -1.3}}, "states_at_the_fermi_level_per_eV_per_atom": 0.48, "mean_states_per_eV_per_atom_in_ranges_from_the_fermi_level": {"−1.5 to 0 eV": 0.8, "−0.3 to 0 eV": 0.56, "0 to 0.3 eV": 0.4, "0 to 1.5 eV": 0.38}, "shares_at_the_fermi_level_percent": {"Ru 4d": 42, "Sc 3d": 32, "Si 3p": 14, "the rest": 12}, "states_at_the_fermi_level_per_eV_per_atom_of_its_element": {"Sc 3d": 0.77, "Ru 4d": 0.5, "Si 3p": 0.17}}, "structure": {"cell": {"a": 4.117, "c": 9.246}, "sites": [["Sc", "2a", 0, 0, 0], ["Ru", "4d", 0, 0.5, 0.25], ["Si", "4e", 0, 0, 0.3704]], "relaxed_in": "r²SCAN", "starting_structure": "a calculated one, made by putting other elements into a structure from the Materials Project or the Crystallography Open Database and relaxing it with the learned potential PET-OMat"}, "ground_state": {"method": "r²SCAN", "program": "our DFT code", "energy_above_hull_meV_per_atom": 26, "magnetic_order": "none"}, "notes_on_the_results": {"notes": ["Within 1.5 eV of the Fermi level the density of states, per eV and atom and averaged over about 0.1 eV, is highest (1.21) at the lower end of that range. Within 1.5 eV of the Fermi level it is lowest (0.31) at +0.65 eV.", "The remaining notes are on the crystal's structure and ground state.", "Another structure of this formula, one built by analogy in space group Pbcm, lies 12 meV per atom below the crystal."]}, "run_times": {"this_property": ["Our DFT code, r²SCAN single point with density of states (5 atoms, 10×10×10 k-mesh, 18×18×18 k-mesh for the density of states): 26 s on 4 vCPUs (AMD EPYC)."]}}